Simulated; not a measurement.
{"material": "KTaO₃/BaTiO₃ on SrTiO₃(001)", "family": "junctions of perovskite oxides", "design": {"substrate": "SrTiO3", "face": "001", "first": "KTaO3", "second": "BaTiO3"}, "junction": "KTaO₃/BaTiO₃ on SrTiO₃(001)", "structure": "perovskite", "substrate": "SrTiO₃", "face": "(001)", "method": {"program": "dft", "version": "0.2.0 for most permittivities and relaxations of superlattices", "settings": "PAW at 520 eV. Each layer is relaxed in r²SCAN as a strained bulk crystal. Its band edges are those of a dielectric-dependent hybrid, which is PBE0 with its share of exact exchange set once to the inverse of the layer's electronic permittivity in r²SCAN. r²SCAN adds the shifts from a finer k-mesh and from spin–orbit coupling. The potentials at the atoms of an r²SCAN superlattice line up the two layers, whose middles are held while the interfaces relax, and the barriers are the mean of its two interfaces'."}, "check_against_measurements": {"summary": "The barrier for holes was compared with five measured junctions (Schafranek et al., 2011; Treske et al., 2015; Baniecki et al., 2017; Kim et al., 2019; Hoffmann et al., 2026), which are too few for a verdict. Two of the five are photoemission values that their authors think 0.3 and 0.4 eV too small, and two more junctions were left out since laboratories disagree. Its mean error was 0.58 eV in a value, more than the measured values' mean size of 0.34 eV, and 0.43 eV in a change between two junctions, which beats predicting no change (0.73 eV) only through one of the five. Two barriers calculated as 1.1 eV were measured as 0.16 and 0.30 eV, and one calculated as −0.54 eV as 0.15 eV. HSE06, which hadn't been chosen beforehand, did better on the same five, with 0.37 eV in a value and 0.16 eV in a change. The barrier for electrons did worse than predicting no change, with a mean error of 1.2 eV on six junctions, whose values were derived from valence offsets and gaps, or from tunnelling fits that their authors call underestimates (Kim et al., 2017 and 2019; Cho et al., 2021). Alloys and the gaps are unchecked.", "properties": {"barrier for holes": {"bar": "missed, with too few cases, an error in a change of 0.43 eV, against a bar of 0.35 and 0.73 for predicting no change, and an error in a value of 0.58 eV, against a bar of 0.17", "least_change_taken_as_resolved": "0.75 eV"}}, "failed": {"barrier for electrons": "an error in a change of 0.83 eV, against a bar of 0.13 and 0.27 for predicting no change"}}, "warnings": "An alloy is one small ordered cell, the interfaces are undoped, and the atoms don't vibrate. Whether a layer could be grown, or would relax its strain, separate or take another structure, is untested. Each bulk layer keeps a centre of inversion, so a ferroelectric is calculated unpolarised. The superlattice's free planes can polarise. In five junctions with a titanate, barring their moves in the plane changed the r²SCAN line-up by up to 0.05 eV. Relaxed in the DFT code's r²SCAN, eleven alloys' lattice constants lay from 0.1% below to 0.8% above the interpolated ones, so an alloy's strains can be out by that much. Two B cations in equal amounts are in rock-salt order, whose gap may be far from a random alloy's. The layers share an AO plane at one interface and a BO₂ plane at the other, and the barriers are the mean of the two. Those planes leave no charge even where the cations' valences differ, so any electron gas is left out.", "definitions": "The barrier for electrons is the second layer's conduction edge less the first's, and that for holes is the first's valence edge less the second's. Of the four methods, the last is the result, and the only one that the check against measurements speaks of. The substrate only sets the lattice in the plane. Strain is positive under tension, against a lattice that in an alloy is interpolated linearly between calculated ones.", "barriers_from_the_first_layer_into_the_second_eV": {"r²SCAN": {"electrons": -0.185, "holes": -0.339}, "HSE06": {"electrons": -0.099, "holes": -0.319}, "dielectric-dependent hybrid": {"electrons": -0.244, "holes": -0.541}, "that hybrid with spin–orbit coupling": {"electrons": -0.109, "holes": -0.541}}, "calculated_alignment": "straddling (type I)", "layers": [{"material": "KTaO₃", "is_an_ordered_model_of_an_alloy": false, "strains_along_the_cell_vectors_in_the_plane_percent": [-2.11, -2.11], "principal_strains_in_the_plane_percent": [-2.11, -2.11], "strain_along_the_growth_percent": 0.8, "mean_bonds_A": {"Ta–O": 1.972}, "mean_B_O_B_angles_degrees": {"in the plane": 179.8, "across the plane": 180.0}, "electronic_permittivity_r2scan": 4.86, "share_of_exact_exchange": 0.206, "orbitals_of_the_edges_r2scan": {"valence": {"O 2p": 0.999}, "conduction": {"Ta 5d": 1.0}}, "gap_eV": {"r²SCAN": 2.68, "HSE06": 3.64, "dielectric-dependent hybrid": 3.999, "that hybrid with spin–orbit coupling": 3.854}, "structure_before_relaxing_A": {"symbols": ["O", "O", "O", "O", "O", "O", "O", "O", "O", "O", "O", "O", "Ta", "Ta", "Ta", "Ta", "K", "K", "K", "K"], "cell": [[5.524, 0.0, 0.0], [0.0, 5.524, 0.0], [0.0, 0.0, 8.082705]], "positions": [[1.2429, 1.5191, -0.202078], [4.0049, 1.2429, 0.202078], [1.5191, 4.2811, -0.202078], [4.2811, 4.0049, 0.202078], [0.276186, 0.0, 2.020676], [2.485814, 2.762, 2.020676], [1.2429, 1.5191, 4.24343], [4.0049, 1.2429, 3.839274], [1.5191, 4.2811, 4.24343], [4.2811, 4.0049, 3.839274], [-0.276186, 0.0, 6.062029], [3.038186, 2.762, 6.062029], [0.0, 0.0, 0.0], [2.762, 2.762, 0.0], [0.0, 0.0, 4.041352], [2.762, 2.762, 4.041352], [2.762, 0.0, 2.020676], [0.0, 2.762, 2.020676], [2.762, 0.0, 6.062029], [0.0, 2.762, 6.062029]]}, "structure_after_relaxing_A": {"symbols": ["O", "O", "O", "O", "O", "O", "O", "O", "O", "O", "O", "O", "Ta", "Ta", "Ta", "Ta", "K", "K", "K", "K"], "cell": [[5.524, 0.0, 0.0], [0.0, 5.524, 0.0], [0.0, 0.0, 8.043456]], "positions": [[1.378832, 1.383162, 8.042561], [4.140832, 1.378838, 0.000896], [1.383168, 4.145162, 8.042561], [4.145168, 4.140838, 0.000896], [0.00083, 0.000186, 2.010864], [2.76117, 2.762186, 2.010864], [1.378832, 1.383162, 4.022624], [4.140832, 1.378838, 4.020832], [1.383168, 4.145162, 4.022624], [4.145168, 4.140838, 4.020832], [5.52317, -0.000186, 6.032592], [2.76283, 2.761814, 6.032592], [0.0, 0.0, -0.0], [2.762, 2.762, -0.0], [0.0, 0.0, 4.021728], [2.762, 2.762, 4.021728], [2.761977, -3e-06, 2.010864], [2.3e-05, 2.761997, 2.010864], [2.762023, 3e-06, 6.032592], [-2.3e-05, 2.762003, 6.032592]]}}, {"material": "BaTiO₃", "is_an_ordered_model_of_an_alloy": false, "strains_along_the_cell_vectors_in_the_plane_percent": [-2.21, -2.21], "principal_strains_in_the_plane_percent": [-2.21, -2.21], "strain_along_the_growth_percent": 1.7, "mean_bonds_A": {"Ti–O": 1.979}, "mean_B_O_B_angles_degrees": {"in the plane": 180.0, "across the plane": 180.0}, "electronic_permittivity_r2scan": 6.0, "share_of_exact_exchange": 0.167, "orbitals_of_the_edges_r2scan": {"valence": {"O 2p": 1.0}, "conduction": {"Ti 3d": 1.0}}, "gap_eV": {"r²SCAN": 2.156, "HSE06": 3.223, "dielectric-dependent hybrid": 3.214, "that hybrid with spin–orbit coupling": 3.203}, "structure_before_relaxing_A": {"symbols": ["O", "O", "O", "O", "O", "O", "O", "O", "O", "O", "O", "O", "Ti", "Ti", "Ti", "Ti", "Ba", "Ba", "Ba", "Ba"], "cell": [[5.524, 0.0, 0.0], [0.0, 5.524, 0.0], [0.0, 0.0, 8.095968]], "positions": [[1.2429, 1.5191, -0.202422], [4.0049, 1.2429, 0.202422], [1.5191, 4.2811, -0.202422], [4.2811, 4.0049, 0.202422], [0.276169, 0.0, 2.023992], [2.485831, 2.762, 2.023992], [1.2429, 1.5191, 4.250406], [4.0049, 1.2429, 3.845562], [1.5191, 4.2811, 4.250406], [4.2811, 4.0049, 3.845562], [-0.276169, 0.0, 6.071976], [3.038169, 2.762, 6.071976], [0.0, 0.0, 0.0], [2.762, 2.762, 0.0], [0.0, 0.0, 4.047984], [2.762, 2.762, 4.047984], [2.762, 0.0, 2.023992], [0.0, 2.762, 2.023992], [2.762, 0.0, 6.071976], [0.0, 2.762, 6.071976]]}, "structure_after_relaxing_A": {"symbols": ["O", "O", "O", "O", "O", "O", "O", "O", "O", "O", "O", "O", "Ti", "Ti", "Ti", "Ti", "Ba", "Ba", "Ba", "Ba"], "cell": [[5.524, 0.0, 0.0], [0.0, 5.524, 0.0], [0.0, 0.0, 8.123792]], "positions": [[1.380992, 1.381013, 8.123798], [4.142992, 1.380987, -5e-06], [1.381008, 4.143013, 8.123798], [4.143008, 4.142987, -5e-06], [5e-06, 1.4e-05, 2.030948], [2.761995, 2.762014, 2.030948], [1.380992, 1.381013, 4.061891], [4.142992, 1.380987, 4.061901], [1.381008, 4.143013, 4.061891], [4.143008, 4.142987, 4.061901], [5.523995, -1.4e-05, 6.092844], [2.762005, 2.761986, 6.092844], [0.0, 0.0, 0.0], [2.762, 2.762, 0.0], [0.0, 0.0, 4.061896], [2.762, 2.762, 4.061896], [2.76201, 2.3e-05, 2.030948], [-1e-05, 2.762023, 2.030948], [2.76199, -2.3e-05, 6.092844], [1e-05, 2.761977, 6.092844]]}}], "superlattice": {"thicknesses_A": {"BaTiO₃": 22.3, "KTaO₃": 26.1}, "atoms_held": [1, 3, 6, 8, 11, 14, 17, 20, 23, 26, 29, 31, 34, 36, 39, 42, 45, 48, 51, 53, 56, 59, 63, 66, 70, 73, 76, 79, 82, 85, 89, 92, 95, 98, 102, 105, 108, 111, 115, 118], "structure_before_relaxing_A": {"symbols": ["O", "O", "O", "O", "O", "O", "O", "O", "O", "O", "O", "O", "O", "O", "O", "O", "O", "O", "O", "O", "O", "O", "O", "O", "O", "O", "O", "O", "O", "O", "O", "O", "O", "Ti", "Ti", "Ti", "Ti", "Ti", "Ti", "Ti", "Ti", "Ti", "Ti", "Ti", "Ba", "Ba", "Ba", "Ba", "Ba", "Ba", "Ba", "Ba", "Ba", "Ba", "Ba", "O", "O", "O", "O", "O", "O", "O", "O", "O", "O", "O", "O", "O", "O", "O", "O", "O", "O", "O", "O", "O", "O", "O", "O", "O", "O", "O", "O", "O", "O", "O", "O", "O", "O", "O", "O", "O", "O", "O", "Ta", "Ta", "Ta", "Ta", "Ta", "Ta", "Ta", "Ta", "Ta", "Ta", "Ta", "Ta", "Ta", "K", "K", "K", "K", "K", "K", "K", "K", "K", "K", "K", "K", "K"], "cell": [[5.524, 0.0, 0.0], [0.0, 5.524, 0.0], [0.0, 0.0, 48.48166]], "positions": [[1.380992, 1.381013, 6e-06], [1.380992, 1.381013, 8.123798], [1.380992, 1.381013, 16.24759], [4.142992, 1.380987, 8.123787], [4.142992, 1.380987, 16.247579], [1.381008, 4.143013, 6e-06], [1.381008, 4.143013, 8.123798], [1.381008, 4.143013, 16.24759], [4.143008, 4.142987, 8.123787], [4.143008, 4.142987, 16.247579], [5e-06, 1.4e-05, 2.030948], [5e-06, 1.4e-05, 10.15474], [5e-06, 1.4e-05, 18.278532], [2.761995, 2.762014, 2.030948], [2.761995, 2.762014, 10.15474], [2.761995, 2.762014, 18.278532], [1.380992, 1.381013, 4.061891], [1.380992, 1.381013, 12.185683], [1.380992, 1.381013, 20.309475], [4.142992, 1.380987, 4.061901], [4.142992, 1.380987, 12.185693], [4.142992, 1.380987, 20.309485], [1.381008, 4.143013, 4.061891], [1.381008, 4.143013, 12.185683], [1.381008, 4.143013, 20.309475], [4.143008, 4.142987, 4.061901], [4.143008, 4.142987, 12.185693], [4.143008, 4.142987, 20.309485], [5.523995, 5.523986, 6.092844], [5.523995, 5.523986, 14.216636], [2.762005, 2.761986, 6.092844], [2.762005, 2.761986, 14.216636], [2.762005, 2.761986, 22.340428], [0.0, 0.0, -0.0], [0.0, 0.0, 8.123792], [0.0, 0.0, 16.247584], [2.762, 2.762, 8.123792], [2.762, 2.762, 16.247584], [0.0, 0.0, 4.061896], [0.0, 0.0, 12.185688], [0.0, 0.0, 20.30948], [2.762, 2.762, 4.061896], [2.762, 2.762, 12.185688], [2.762, 2.762, 20.30948], [2.76201, 2.3e-05, 2.030948], [2.76201, 2.3e-05, 10.15474], [2.76201, 2.3e-05, 18.278532], [5.52399, 2.762023, 2.030948], [5.52399, 2.762023, 10.15474], [5.52399, 2.762023, 18.278532], [2.76199, 5.523977, 6.092844], [2.76199, 5.523977, 14.216636], [1e-05, 2.761977, 6.092844], [1e-05, 2.761977, 14.216636], [1e-05, 2.761977, 22.340428], [1.378832, 1.383162, 24.350397], [1.378832, 1.383162, 32.393853], [1.378832, 1.383162, 40.437309], [4.140832, 1.378838, 24.352188], [4.140832, 1.378838, 32.395644], [4.140832, 1.378838, 40.4391], [4.140832, 1.378838, 0.000896], [1.383168, 4.145162, 24.350397], [1.383168, 4.145162, 32.393853], [1.383168, 4.145162, 40.437309], [4.145168, 4.140838, 24.352188], [4.145168, 4.140838, 32.395644], [4.145168, 4.140838, 40.4391], [4.145168, 4.140838, 0.000896], [0.00083, 0.000186, 26.362156], [0.00083, 0.000186, 34.405612], [0.00083, 0.000186, 42.449068], [2.76117, 2.762186, 26.362156], [2.76117, 2.762186, 34.405612], [2.76117, 2.762186, 42.449068], [1.378832, 1.383162, 28.373916], [1.378832, 1.383162, 36.417372], [1.378832, 1.383162, 44.460828], [4.140832, 1.378838, 28.372124], [4.140832, 1.378838, 36.41558], [4.140832, 1.378838, 44.459036], [1.383168, 4.145162, 28.373916], [1.383168, 4.145162, 36.417372], [1.383168, 4.145162, 44.460828], [4.145168, 4.140838, 28.372124], [4.145168, 4.140838, 36.41558], [4.145168, 4.140838, 44.459036], [5.52317, 5.523814, 22.340428], [5.52317, 5.523814, 30.383884], [5.52317, 5.523814, 38.42734], [5.52317, 5.523814, 46.470796], [2.76283, 2.761814, 30.383884], [2.76283, 2.761814, 38.42734], [2.76283, 2.761814, 46.470796], [0.0, 0.0, 24.351292], [0.0, 0.0, 32.394748], [0.0, 0.0, 40.438204], [2.762, 2.762, 24.351292], [2.762, 2.762, 32.394748], [2.762, 2.762, 40.438204], [2.762, 2.762, -0.0], [0.0, 0.0, 28.37302], [0.0, 0.0, 36.416476], [0.0, 0.0, 44.459932], [2.762, 2.762, 28.37302], [2.762, 2.762, 36.416476], [2.762, 2.762, 44.459932], [2.761977, 5.523997, 26.362156], [2.761977, 5.523997, 34.405612], [2.761977, 5.523997, 42.449068], [2.3e-05, 2.761997, 26.362156], [2.3e-05, 2.761997, 34.405612], [2.3e-05, 2.761997, 42.449068], [2.762023, 3e-06, 22.340428], [2.762023, 3e-06, 30.383884], [2.762023, 3e-06, 38.42734], [2.762023, 3e-06, 46.470796], [5.523977, 2.762003, 30.383884], [5.523977, 2.762003, 38.42734], [5.523977, 2.762003, 46.470796]]}, "structure_after_relaxing_A": {"symbols": ["O", "O", "O", "O", "O", "O", "O", "O", "O", "O", "O", "O", "O", "O", "O", "O", "O", "O", "O", "O", "O", "O", "O", "O", "O", "O", "O", "O", "O", "O", "O", "O", "O", "Ti", "Ti", "Ti", "Ti", "Ti", "Ti", "Ti", "Ti", "Ti", "Ti", "Ti", "Ba", "Ba", "Ba", "Ba", "Ba", "Ba", "Ba", "Ba", "Ba", "Ba", "Ba", "O", "O", "O", "O", "O", "O", "O", "O", "O", "O", "O", "O", "O", "O", "O", "O", "O", "O", "O", "O", "O", "O", "O", "O", "O", "O", "O", "O", "O", "O", "O", "O", "O", "O", "O", "O", "O", "O", "O", "Ta", "Ta", "Ta", "Ta", "Ta", "Ta", "Ta", "Ta", "Ta", "Ta", "Ta", "Ta", "Ta", "K", "K", "K", "K", "K", "K", "K", "K", "K", "K", "K", "K", "K"], "cell": [[5.524, 0.0, 0.0], [0.0, 5.524, 0.0], [0.0, 0.0, 48.48166]], "positions": [[1.366784, 1.366387, 0.005708], [1.380992, 1.381013, 8.123798], [1.381245, 1.380323, 16.241733], [4.142992, 1.380987, 8.123787], [4.142756, 1.380332, 16.241735], [1.366705, 4.157077, 0.005749], [1.381008, 4.143013, 8.123798], [1.381231, 4.143659, 16.241734], [4.143008, 4.142987, 8.123787], [4.142746, 4.14368, 16.241732], [0.000175, -0.000129, 2.125541], [5e-06, 1.4e-05, 10.15474], [-3e-05, 3.1e-05, 18.278566], [2.762107, 2.76181, 1.965893], [2.761995, 2.762014, 10.15474], [2.761974, 2.76203, 18.275446], [1.389874, 1.389719, 4.073686], [1.380992, 1.381013, 12.185683], [1.372717, 1.389553, 20.288121], [4.134295, 1.389745, 4.073654], [4.142992, 1.380987, 12.185693], [4.151051, 1.389407, 20.288139], [1.38987, 4.134136, 4.073688], [1.381008, 4.143013, 12.185683], [1.372883, 4.134544, 20.288137], [4.134266, 4.134148, 4.073646], [4.143008, 4.142987, 12.185693], [4.151156, 4.134421, 20.28811], [5.524071, 5.52395, 6.151183], [5.523995, 5.523986, 14.216636], [2.762063, 2.761937, 6.084634], [2.762005, 2.761986, 14.216636], [2.761967, 2.762058, 22.367995], [0.00019, 0.000122, -0.184279], [0.0, 0.0, 8.123792], [-4e-05, 1.7e-05, 16.228711], [2.762, 2.762, 8.123792], [2.761966, 2.762018, 16.232588], [0.000146, -8.2e-05, 3.999882], [0.0, 0.0, 12.185688], [-5.6e-05, 0.000181, 20.269183], [2.762124, 2.761922, 4.144669], [2.762, 2.762, 12.185688], [2.76195, 2.762191, 20.273077], [2.762116, -9.2e-05, 2.050489], [2.76201, 2.3e-05, 10.15474], [2.76197, 4.2e-05, 18.290991], [5.524178, 2.761934, 2.050488], [5.52399, 2.762023, 10.15474], [5.523974, 2.762035, 18.264951], [2.762052, 5.523962, 6.103812], [2.76199, 5.523977, 14.216636], [5.1e-05, 2.761962, 6.103814], [1e-05, 2.761977, 14.216636], [-5.7e-05, 2.762021, 22.228338], [1.374038, 1.388062, 24.358772], [1.378832, 1.383162, 32.393853], [1.379913, 1.380843, 40.431747], [4.153573, 1.391833, 24.359238], [4.140832, 1.378838, 32.395644], [4.14312, 1.379836, 40.432354], [4.157431, 1.366423, 0.005802], [1.370221, 4.132262, 24.359213], [1.383168, 4.145162, 32.393853], [1.380949, 4.144015, 40.431747], [4.14972, 4.136156, 24.358901], [4.145168, 4.140838, 32.395644], [4.144086, 4.143014, 40.432358], [4.157444, 4.157111, 0.005792], [9.7e-05, 0.000102, 26.373809], [0.00083, 0.000186, 34.405612], [0.000273, -0.00014, 42.434537], [2.761849, 2.762026, 26.373354], [2.76117, 2.762186, 34.405612], [2.761899, 2.761872, 42.432958], [1.380525, 1.381589, 28.383235], [1.378832, 1.383162, 36.417372], [1.380247, 1.38053, 44.439732], [4.141969, 1.380105, 28.382867], [4.140832, 1.378838, 36.41558], [4.143422, 1.379977, 44.439574], [1.382022, 4.143993, 28.383284], [1.383168, 4.145162, 36.417372], [1.38084, 4.143795, 44.439751], [4.143495, 4.142448, 28.382751], [4.145168, 4.140838, 36.41558], [4.144069, 4.143108, 44.439601], [5.523929, 5.524033, 22.369113], [5.523382, 5.524028, 30.392349], [5.52317, 5.523814, 38.42734], [5.523964, 5.523937, 46.443206], [2.762605, 2.762025, 30.392164], [2.76283, 2.761814, 38.42734], [2.762057, 2.761888, 46.43715], [-5e-05, 6.4e-05, 24.344235], [0.0, 0.0, 32.394748], [2.1e-05, -0.000123, 40.416246], [2.761942, 2.762057, 24.345747], [2.762, 2.762, 32.394748], [2.762116, 2.761877, 40.428685], [2.762149, 2.762089, -0.04467], [-0.000116, 7.6e-05, 28.373724], [0.0, 0.0, 36.416476], [6e-06, -4.9e-05, 44.415989], [2.761956, 2.762067, 28.374557], [2.762, 2.762, 36.416476], [2.761987, 2.761948, 44.439438], [2.761934, 5.524056, 26.371066], [2.761977, 5.523997, 34.405612], [2.762065, 5.523906, 42.43252], [-5.8e-05, 2.762071, 26.383523], [2.3e-05, 2.761997, 34.405612], [5.6e-05, 2.761893, 42.432504], [2.761947, 0.000122, 22.236636], [2.761925, 2.2e-05, 30.386159], [2.762023, 3e-06, 38.42734], [2.762115, -2.9e-05, 46.465835], [5.524025, 2.762035, 30.386536], [5.523977, 2.762003, 38.42734], [5.524058, 2.761942, 46.465841]]}}, "run_times": ["r²SCAN relaxation of a strained layer in the DFT code, 4 runs (20 atoms): 23 to 36 s each on 16 vCPUs (AMD EPYC, Intel Xeon).", "r²SCAN bands and permittivity of a strained layer in the DFT code, 2 runs (20 atoms): 29 to 101 s each on 16 vCPUs (AMD EPYC, Intel Xeon).", "r²SCAN, HSE06, dielectric-dependent hybrid and spin–orbit levels of a strained layer in the DFT code, 2 runs (20 atoms): 61 to 190 s each on 16 vCPUs (AMD EPYC, Intel Xeon).", "r²SCAN relaxation of the superlattice (120 atoms): 478 s on 16 vCPUs (Intel Xeon)."]}